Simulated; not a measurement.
{"formula": "Sr5Ti2N6", "space_group": "C2/c", "property": "point defect", "of": {"defect": "interstitial Ti"}, "method": {"name": "r²SCAN supercell at one k-point, searched from several starting structures in PBEsol, relaxed in VASP, given its energies by single points in our DFT code, corrected for its size, and set against HSE06's band edges", "program": "VASP 6.6.1 for the supercells' structures, with our DFT code for their energies, our DFT code for the band edges and the permittivity, and pydefect 0.10.1 for the correction", "known_error": "This sort of defect wasn't checked systematically, but donors' levels deeper than 0.1 eV were 0.4 eV from measured ones on average, and anion vacancies' 0.6 eV; formation energies were 0.5 eV off for Schottky and Frenkel pairs, nearly all in halides, and a like calculation of neutral oxygen vacancies was 0.8 eV off. All those tests but the oxygen vacancies' had VASP's energies for the supercells, and not our DFT code's. The cells weren't relaxed again in our DFT code, which would usually change the energies only slightly. A capture's relaxation and emission peak are more sensitive to that."}, "notes": ["Charges from +4 to 0 were calculated, in a supercell of 78 atoms whose images lie 10.6 Å apart. There, at one mean-value k-point, away from Γ, VASP relaxed 16 defect structures with PBEsol, and then, with r²SCAN, the best at each charge that the defect held. A relaxation stops, often at its first step in the second functional, once it is predicted to gain under 4 meV more in the first or 8 meV in the second, and that gain is counted. One that runs out of steps may have up to 50 meV left. The size correction (after Kumagai and Oba) uses a static permittivity of 15.0 to 19.2 by axis.", "The remaining notes are on the crystal's structure and ground state.", "The gap in r²SCAN is typically 20 to 30% too narrow, by our tests."], "caution": "The crystal's structure or ground state is in some doubt; see the notes after the results.", "values": {"host_band_gap_eV": 2.59, "stable_charges": [4, 3, 2, 1, 0], "further_charges_may_be_stable": true, "transition_levels": [{"charges": "+4/+3", "above_valence_band_eV": 1.61, "below_conduction_band_eV": 0.98}, {"charges": "+3/+2", "above_valence_band_eV": 1.84, "below_conduction_band_eV": 0.75}, {"charges": "+2/+1", "above_valence_band_eV": 2.24, "below_conduction_band_eV": 0.35}, {"charges": "+1/0", "above_valence_band_eV": 2.27, "below_conduction_band_eV": 0.32}], "formation_energy_with_fermi_level_at_valence_band_top_eV": {"+4": -3.24, "+3": -1.64, "+2": 0.21, "+1": 2.45, "0": 4.71}, "formation_energy_with_fermi_level_in_mid_gap_eV": 1.94, "growth_for_these_energies": {"favours_the_defect": "most", "chemical_potentials_from_elements_at_0_K_eV": {"Ti": -3.04}, "in_equilibrium_with": ["the phases into which the crystal would decompose, in its place", "solid Sr₄TiN₄ from the Materials Project", "solid SrTiN₂ from the Materials Project", "solid Sr₂N from the Materials Project"]}, "opposite_growth": {"chemical_potentials_from_elements_at_0_K_eV": {"Ti": -3.77}, "in_equilibrium_with": ["the phases into which the crystal would decompose, in its place", "N₂ gas at 1000 K and 1 bar", "solid Sr₄TiN₄ from the Materials Project", "solid SrTiN₂ from the Materials Project"], "adds_to_formation_energy_eV": 0.74}, "unpaired_electrons": {"+4": 0, "+3": 1, "+2": null, "+1": 1, "0": 2}, "capture_of_a_carrier": {"charge_before": 3, "captures": "hole", "zero_phonon_line_eV": 1.61, "relaxation_energy_eV": 1.53, "mean_phonon_energy_meV": 30, "huang_rhys_factor": null, "classical_barrier_to_nonradiative_capture_eV": 0.0, "emission_peak_if_radiative_eV": null, "emission_width_at_300_K_eV": null}}, "structure": {"cell": {"a": 10.581, "b": 6.826, "c": 13.593, "beta": 101.83}, "sites": [["Sr", "4e", 0, 0.1426, 0.25], ["Sr", "8f", 0.0402, 0.2371, 0.0012], ["Sr", "8f", 0.1559, 0.3812, 0.7213], ["Ti", "8f", 0.224, 0.3905, 0.4285], ["N", "8f", 0.0555, 0.4847, 0.3761], ["N", "8f", 0.1479, 0.0261, 0.6444], ["N", "8f", 0.2121, 0.1044, 0.4266]], "relaxed_in": "r²SCAN", "starting_structure": "a calculated one from the Materials Project"}, "ground_state": {"method": "r²SCAN", "program": "our DFT code", "energy_above_hull_meV_per_atom": 35, "magnetic_order": "none"}, "notes_on_the_results": {"notes": ["Aligned by the mean electrostatic potential, HSE06's valence-band top lies 0.44 eV below r²SCAN's, and its conduction-band bottom 0.11 eV above r²SCAN's, whose gap is 2.04 eV with the supercell's settings. Unless it is said below, a deep level stays put while those edges move, so its depth changes by that edge's shift.", "The formation energies and levels are from single points in our DFT code with r²SCAN, at the same k-point, on the structures that VASP relaxed: the perfect cell's and the defect's at charges of +4, +3, +2, +1 and 0. The elements' energies are our DFT code's too, as the chemical potentials are. The structures, the spins, the orbitals that decide which states count and the relaxation that follows a capture are VASP's. So are r²SCAN's own gap and band edges above.", "At a charge of +4, it has 4 N at 1.85 to 2.07 Å, and 2 N atoms have moved 0.9 to 1.1 Å towards it. At a charge of +3, with one unpaired electron and 76% of the atoms' spin on one Ti, it has 3 N at 1.90 to 1.94 Å, and 2 N atoms have moved 0.8 to 1.0 Å towards it. At a charge of +2, with two unpaired electrons and 54% of the atoms' spin on one Ti, it has 3 N at 1.95 to 1.98 Å, and one Sr atom has moved 1.0 Å away from it. At a charge of +1, with one unpaired electron and 59% of the atoms' spin on two Ti, it has 3 N at 1.95 to 1.99 Å, and one Sr atom has moved 1.0 Å away from it. At a charge of 0, with two unpaired electrons and 34% of the atoms' spin on one Ti, it has 3 N at 1.95 to 1.99 Å, and one N atom has moved 1.2 Å towards it.", "These energies put the crystal 20 meV per atom above its competing phases of other formulas, which is within the functional's error, so it is taken as level with them, which narrows the chemical potentials' range or fixes them. From its element at 0 K, whatever else that would form, it costs 3.04 eV less.", "At a charge of +3 the defect can capture a hole from the valence-band top, which frees 1.61 eV. The atoms then move, by 12.3 amu^½ Å in mass-weighted distance, and give 1.53 eV to phonons, so the emission peaks at 0.08 eV. Of that relaxation, 0.27 eV is the correction for the cell's size, mostly for the ions' polarisation beyond it. The motion and its forces are only those within the cell. By the forces that set off that motion, the phonons' mean energy is 30 meV, and so the Huang–Rhys factor is 51. That makes the band 0.51 eV wide at half its height in the cold, and 0.70 eV at 300 K. The two states' parabolas cross 0.00 eV up, which is the classical barrier to capture without light. Any error in HSE06's gap passes into these energies. Stiff modes rule the phonons' mean energy, and far softer ones the atoms' motion, so that Huang–Rhys factor can't be trusted. This isn't the light of a transition within Ti's own d or f shells, which wasn't calculated. By these energies so much of what the capture frees goes to phonons that it would hardly give light, so its peak and width are only for information. In our tests in GaN, this method's emission peaks were 0.15 to 0.9 eV too low.", "Where Ti has a partly filled d or f shell, its levels are less sure, since r²SCAN misplaces such a shell. The spin isn't settled, since with no unpaired electrons the charge of +2 lies only about 0.02 eV higher than with two. No run was made at a negative charge, since the search stops where PBEsol shows no level of the defect's own for more electrons, so such a state isn't ruled out.", "N₂ is taken as no richer than at 1000 K and 1 bar, and all else is at 0 K. With the Fermi level less than 0.81 eV above the valence-band top its energy is below zero, so it would form until it had pushed the Fermi level back.", "The size correction reaches 1.9 eV, so the energy at a charge of +4 is less sure. The charges +3 and +1 are stable by 0.12 eV at most, which is within this method's error, so they may not all be stable. Each charge's spin was chosen at a k-point that splits degenerate levels, and in PBEsol unless another came close there, so a higher one may be the true one. Only its likeliest places were calculated, so a lower one may have been missed. Only the nearest neighbours are listed, so longer bonds may be left out. HSE06 often makes so wide a gap too narrow, by a few tenths of an eV or, in the widest, by over 2 eV, so levels may lie further from one edge or both than is given, and one just inside the true gap may be missed. The edges' error also passes into the formation energies of charged states, and of those with a shallow or localised carrier.", "The remaining notes are on the crystal's structure and ground state.", "The crystal lies 35 meV per atom above another structure of this formula, one built by analogy with a form of Ba₅Ti₂N₆, in space group P-1."]}, "run_times": {"this_property": ["Our DFT code, r²SCAN single point (26 atoms, 24 k-points): 22 s on 4 vCPUs (Intel Xeon).", "Our DFT code, HSE06 single point with band energies (26 atoms, 30 k-points, bands at 1 k-point): 3.3 min on 32 vCPUs (Intel Xeon).", "Our DFT code, r²SCAN single point with band energies (26 atoms, 42 k-points, bands at 4 k-points): 16 s on 16 vCPUs (Intel Xeon).", "Our DFT code, r²SCAN DFPT Γ-point phonons, permittivity and Born charges with their ground state (26 atoms, 32 k-points, further k-points of its own for the field's response): 3.8 min on 16 vCPUs (Intel Xeon).", "pydefect, finite-size charge corrections, 19 runs: 2 to 5 s each on 4 vCPUs, summing to 53 s.", "Our DFT code, r²SCAN single point, 6 runs (1 k-point): from 32 s (78 atoms) to 4.5 min (79 atoms, spin-polarised, charged cell) on 4 vCPUs (Intel Xeon), summing to 15 min.", "Its runs, timed or not, include those on the perfect crystal, and any on an element, but not those behind its hull of competing phases."]}}